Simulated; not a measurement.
{"title": "Si in place of Ga, by its depth in GaAs(001)-c(4×4)β, strained by −3.0% in its plane", "sort": "surface segregation", "process": "epitaxy on GaAs from the vapour, or its doping, pretreatment or contamination", "equation": "Si (deep) + Ga (shallow) → Si (shallow) + Ga (deep)", "surface": "GaAs(001)-c(4×4)β, strained by −3.0% in its plane: blocks of three As dimers on a whole layer of As. It is clean.", "series": [{"series": "surface segregation, as the strain changes (dopant: Si; its sublattice: cation sites; crystal: GaAs; face: (001)-c(4×4)β; cover: none)", "what_changes": "the strain", "here": "strained by −3.0% in its plane"}, {"series": "surface segregation, as the dopant changes (its sublattice: cation sites; crystal: GaAs; face: (001)-c(4×4)β; cover: none; strain: strained by −3.0% in its plane)", "what_changes": "the dopant", "here": "Si"}, {"series": "surface segregation, as the face changes (dopant: Si; its sublattice: cation sites; crystal: GaAs; cover: none; strain: strained by −3.0% in its plane)", "what_changes": "the face", "here": "(001)-c(4×4)β"}], "method": {"slab": "The slab has 14 atomic layers, and was built, before its strain, at the bulk's r²SCAN+rVV10 lattice constants. Its lowest two layers are held, as is the underside's ending of H on three dangling bonds in four. The top's reconstruction and cover were chosen, and weren't tested against others. The dopant was relaxed from the lattice's sites, and from those with four neighbours in the lattice also with one bond stretched. No other form, such as an interstitial, was searched for. For this record DFT relaxed all but the 28 held atoms of the slab's 122 (Ga₄₇SiAs₆₂H₁₂), in a periodic cell of 10.96 by 10.96 Å at 90° (1.20 nm²) that is 32.5 Å high.", "dft": "Plane-wave PAW DFT in our DFT code, with a cutoff of 510 eV (around which the plane waves fade out), a 2×2 mesh of k-points shifted from Γ by 0.5 and 0.5 of a step, Gaussian smearing of 0.02 eV and a dipole correction. Structures were converged on r²SCAN+rVV10's own forces, to 0.03 eV/Å unless a doubt says otherwise, by our optimiser, in which a learned potential only chooses the next point. Each energy is then a single point with a search for lower electronic states, magnetic ones included. The values in HSE06-D3(BJ), rev-vdW-DF2 and RPBE are such single points on r²SCAN+rVV10's structures, and not those methods' own minima or saddles. RPBE has no dispersion term, so can put a state that dispersion binds, as it does a large adsorbed molecule, far too high.", "search": "Each slab was relaxed by DFT from the built lattice, with no search for rebuilt forms, so a lower form may exist.", "warnings": "The optimiser's points go through the program's interface for dynamics, which can warn of a trajectory's energy whenever the search jumps to an unrelated structure. A real change of electronic state at a given structure shows against its single point, and is then listed as a doubt."}, "known_errors": ["This sort of step missed our check against measurements. Against 6 measured segregation enthalpies on Si(001) and Ge(001), r²SCAN+rVV10 was off by 0.29 eV on average (53% of their mean size), and too low in 4. On the same structures the error was 0.30 eV (53%) in HSE06-D3(BJ), 0.26 eV (47%) in rev-vdW-DF2, 0.28 eV (51%) in RPBE. Of 9 differences over 0.3 eV between those cases, r²SCAN+rVV10 had the right sign in 8, and was off by 0.39 eV (72%) on average. The references are all one laboratory's, from growth that may not have reached equilibrium, and no compound was checked.", "On our structures, mostly of non-metals, VASP's single points repeated 133 of r²SCAN+rVV10's barriers to 0.008 eV on average (1% of their mean size), and 159 reaction energies to 0.012 eV (1%). A finer k-mesh moved such values by under 0.01 eV on average (under 1%), and by 0.17 eV at most.", "Segregation energies can depend more on the k-mesh than that average, where the dopant gives a carrier. A dopant can also give its carrier to the surface's own states, and its energy then needn't have levelled off by the deep reference's layer.", "Energies are electronic ones, extrapolated to no smearing, with no zero-point, thermal or entropy terms and no spin–orbit coupling. They hold for this slab and coverage, and the slab's size wasn't varied for this case."], "values": [{"quantity": "segregation energy to the third atomic layer", "definition": "The neutral slab's energy with the Si atom there, less that with it in the ninth atomic layer, so it's negative where the shallower site is favoured. There is one Si atom to 120 Å² of the face, so neither state is the dilute bulk's. Where a layer has several such sites, the lowest counts.", "eV": {"r²SCAN+rVV10": -0.83, "HSE06-D3(BJ)": -0.94, "rev-vdW-DF2": -0.67, "RPBE": -0.67}, "agreement": "The slab's 3 methods with dispersion agree on the sign, and span 0.27 eV, or 33% of r²SCAN+rVV10's value. RPBE, without dispersion, has the same sign as r²SCAN+rVV10."}, {"quantity": "segregation energy to the fifth atomic layer", "definition": "As for the value before, at this site.", "eV": {"r²SCAN+rVV10": -0.36, "HSE06-D3(BJ)": -0.43, "rev-vdW-DF2": -0.29, "RPBE": -0.27}, "agreement": "The slab's 3 methods with dispersion agree on the sign, and span 0.14 eV, or 39% of r²SCAN+rVV10's value. RPBE, without dispersion, has the same sign as r²SCAN+rVV10."}, {"quantity": "segregation energy to the seventh atomic layer", "definition": "As for the value before, at this site.", "eV": {"r²SCAN+rVV10": -0.18, "HSE06-D3(BJ)": -0.24, "rev-vdW-DF2": -0.12, "RPBE": -0.1}, "agreement": "The slab's 3 methods with dispersion agree on the sign, and span 0.12 eV, or 67% of r²SCAN+rVV10's value. RPBE, without dispersion, has the same sign as r²SCAN+rVV10."}], "notes": ["HSE06-D3(BJ)'s values are less sure, since the program warned of the state “Si in the ninth atomic layer” (gap may close).", "In HSE06-D3(BJ) the total moment of 3 of the states doesn't fit the number of electrons, since levels are partly filled over the k-points. A state with a gap may lie lower in that method."], "states": {"about": "All of these are r²SCAN+rVV10's, unless a key names another method. An atom's number is its place in the cell, and a bonded neighbour is any atom within about 1.3 times the sum of the covalent radii, which at a saddle can be a mere contact. Bader's charges are left out where their basins were doubtful, and on a slab with covalent bonds between like atoms, where their signs can mislead. Löwdin's are on another scale, and are too positive by the electrons that their orbitals miss, as their mean shows. Atoms' moments are Hirshfeld's. A slab's gap and edges are those of the whole thin slab at its k-points, surface states and underside included, so they aren't the material's own. Those points omit Γ, so they can overstate even the slab's gap, and serve only to compare states. The dipole is the whole cell's, and is positive where its positive end is on top.", "each": [{"state": "Si in the third atomic layer", "formula": "Ga₄₇SiAs₆₂H₁₂", "forms_relaxed_by_dft": 6, "bonded_neighbours_Å": {"Si15": "As23 2.35, As13 2.36, As7 2.36, As29 2.37"}, "loewdin_charges_e": {"Si15": 0.35, "mean of all atoms": 0.03}, "gap_eV": {"r²SCAN+rVV10": 0.0, "HSE06-D3(BJ)": 0.0}, "dipole_e_Å": -0.51, "positions_Å": "As7 3.74 1.36 24.44; As13 1.27 -1.12 24.44; Si15 2.65 -0.02 22.88; As23 1.33 1.30 21.45; As29 3.98 -1.35 21.43"}, {"state": "Si in the fifth atomic layer", "formula": "Ga₄₇SiAs₆₂H₁₂", "forms_relaxed_by_dft": 6, "bonded_neighbours_Å": {"Si33": "As23 2.33, As41 2.37, As39 2.37, As25 2.38"}, "loewdin_charges_e": {"Si33": 0.38, "mean of all atoms": 0.03}, "gap_eV": {"r²SCAN+rVV10": 0.0, "HSE06-D3(BJ)": 0.0}, "dipole_e_Å": -0.7, "positions_Å": "As23 1.34 1.34 21.38; As25 4.01 4.01 21.55; Si33 2.70 2.70 20.06; As39 4.05 1.37 18.63; As41 1.36 4.05 18.63"}, {"state": "Si in the seventh atomic layer", "formula": "Ga₄₇SiAs₆₂H₁₂", "forms_relaxed_by_dft": 6, "bonded_neighbours_Å": {"Si50": "As39 2.35, As42 2.35, As56 2.37, As57 2.37"}, "loewdin_charges_e": {"Si50": 0.38, "mean of all atoms": 0.03}, "gap_eV": {"r²SCAN+rVV10": 0.0, "HSE06-D3(BJ)": 0.0}, "dipole_e_Å": -0.9, "positions_Å": "As39 4.10 1.37 18.56; As42 6.75 3.99 18.56; Si50 5.43 2.68 17.12; As56 6.77 1.34 15.71; As57 4.08 4.03 15.72"}, {"state": "Si in the ninth atomic layer", "formula": "Ga₄₇SiAs₆₂H₁₂", "forms_relaxed_by_dft": 6, "bonded_neighbours_Å": {"Si68": "As57 2.36, As74 2.37, As60 2.37, As75 2.38"}, "loewdin_charges_e": {"Si68": 0.37, "mean of all atoms": 0.03}, "moments_muB": {"cell": 0.87}, "gap_eV": {"r²SCAN+rVV10": 0.03, "HSE06-D3(BJ)": 0.07}, "dipole_e_Å": -0.86, "positions_Å": "As57 4.08 4.09 15.65; As60 6.77 6.76 15.68; Si68 5.42 5.43 14.25; As74 6.76 4.06 12.86; As75 4.09 6.78 12.82"}]}, "run_times": ["r²SCAN+rVV10 relaxation in our DFT code, with the learned potential PET-MAD choosing the steps, 24 runs (122 atoms): 341 to 2,051 s each on 32 vCPUs (AMD EPYC, Intel Xeon).", "r²SCAN+rVV10 single point in our DFT code, with a search for lower electronic states, 24 runs (122 atoms): 198 to 1,052 s each on 32 vCPUs (AMD EPYC, AMD EPYC 9755, Intel Xeon).", "rev-vdW-DF2 single point in our DFT code, with a search for lower electronic states, 4 runs (122 atoms): 160 to 394 s each on 32 vCPUs (AMD EPYC, AMD EPYC 9755, Intel Xeon).", "RPBE single point in our DFT code, with a search for lower electronic states, 4 runs (122 atoms): 217 to 562 s each on 32 vCPUs (AMD EPYC, Intel Xeon).", "HSE06-D3(BJ) single point in our DFT code, with a search for lower electronic states, 4 runs (122 atoms): 37 to 44 s each on one H100."]}